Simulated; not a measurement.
{"formula": "RbCuScCl6", "space_group": "C2", "property": "band gap", "method": {"name": "HSE06, without phonons or spin–orbit coupling", "program": "dft", "known_error": "In our tests on 44 magnetic insulators of 3d metals, HSE06 missed the measured gap, mostly an edge of absorption, by 0.7 eV on average, and was usually too wide."}, "notes": ["The least direct gap is taken within one spin.", "HSE06's band edges were sought on its k-mesh, at points where the ground state's bands lie at or near their edges, and where its own levels pointed to a narrower gap. So a place that symmetry doesn't fix is usually taken from those bands, and is only rough.", "Excitations within a partly filled d shell can absorb light far below this gap.", "Coordinates of k are in the reciprocal axes of the conventional cell.", "The remaining notes are on the crystal's structure and ground state.", "r²SCAN+rVV10 can choose the wrong magnetic order, or give one to a crystal that really has none."], "caution": "The crystal's structure or ground state is in some doubt; see the notes after the results.", "structure": {"cell": {"a": 6.722, "b": 10.563, "c": 7.168, "beta": 95.26}, "sites": [["Rb", "2a", 0, 0, 0], ["Cu", "2b", 0, 0.3034, 0.5], ["Sc", "2b", 0, 0.6491, 0.5], ["Cl", "4c", 0.12, 0.4599, 0.6997], ["Cl", "4c", 0.1766, 0.783, 0.7315], ["Cl", "4c", 0.186, 0.1526, 0.6692]], "relaxed_in": "r²SCAN+rVV10", "starting_structure": "a calculated one from the Alexandria database"}, "values": {"band_gap_eV": 2.88, "gap_type": "between opposite spins", "valence_top_at": "Γ", "conduction_bottom_at": "zone-boundary point k = (0, 1, 0.5)", "least_direct_gap_eV": 3.17, "least_direct_gap_at": "near k = (0.2, 1, −0.3)", "sizes_of_the_largest_moments_within_atomic_spheres_μB": {"Cu": 0.67}}, "ground_state": {"method": "r²SCAN+rVV10", "program": "dft", "energy_above_hull_meV_per_atom": 42, "band_gap_eV": 1.21, "magnetic_order": "ferromagnetic", "kind_of_order_is_decided_in_this_method": false}, "notes_on_the_results": {"notes": ["The valence top is in the majority spin, and the conduction bottom in the other.", "The remaining notes are on the crystal's structure and ground state.", "The magnetic order is undecided, since the lowest states are too close to rank with confidence."]}, "run_times": {"this_property": ["HSE06 single point with band energies (9 atoms, 30 k-points, bands at 4 k-points, spin-polarised): 52 s on 16 vCPUs (Intel Xeon)."]}}